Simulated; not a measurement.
{"formula": "WMoBe4", "space_group": "P-3m1", "property": "relaxed structure and formation energy", "method": {"name": "r²SCAN", "program": "dft", "known_error": "On alloys and other crystals with few anions or none in our tests, it missed measured formation enthalpies by 0.05 eV per atom and volumes by 1.5% on average. Its competing phases and elements may have used any of our builds. Put on one zero, their energies agreed within 0.13 meV per atom in nine of ten, but about one magnetic run in fifty ended in another state."}, "notes": ["A learned potential took the relaxation's first steps, and DFT finished it. No distortion of lower symmetry was looked for, except any that an order of spins or orbitals brings, so the crystal may be unstable against one.", "The values with spin–orbit coupling rest on a further run, with no atom moved. All the others leave it out.", "The hull is built from a list of measured and predicted phases of these elements, in the same method. Most of those were relaxed by a learned potential and then loosely by DFT, which in a few left the potential's cell as it was.", "In our tests the cohesive energies of 22 transition metals missed by 0.4 eV per atom on average, and a compound carries its elements' errors in proportion.", "The states at the Fermi level are averaged over about 0.1 eV.", "A label such as Be1 counts that element's sites, in the structure's order.", "The formation energy is relative to bcc W, bcc Mo and hcp Be.", "Our list of phases has no other structure of this formula, so none was compared."], "values": {"formation_energy_eV_per_atom": -0.326, "energy_above_hull_meV_per_atom": 0, "cohesive_energy_eV_per_atom": 5.12, "band_gap_eV": 0.0, "states_at_fermi_level_per_eV_per_atom": 0.3, "unenhanced_sommerfeld_coefficient_mJ_per_K2_per_mol_of_atoms": 0.72, "density_g_per_cm3": 8.42, "volume_Å3_per_atom": 10.38, "magnetic_order": "none", "formation_energy_with_spin_orbit_eV_per_atom": -0.323, "band_gap_with_spin_orbit_eV": 0.0, "states_at_fermi_level_with_spin_orbit_per_eV_per_atom": 0.3, "dimensions_of_bonding": 3, "is_polar": false, "nearest_neighbours_Å": {"Be–Be": 2.18, "Mo–Be": 2.6, "W–Be": 2.6}, "neighbours": {"W": "12 Be at 2.60 Å, 3 W at 2.72 Å and 1 Mo at 2.73 Å", "Mo": "12 Be (3 at 2.60 and 9 at 2.61 Å), 3 Mo at 2.72 Å and 1 W at 2.73 Å", "Be1": "6 Be at 2.24 Å and 6 W at 2.60 Å [icosahedron]", "Be2": "6 Be at 2.25 Å and 6 Mo at 2.60 Å [icosahedron]", "Be3": "6 Be at 2.18 to 2.26 Å, 3 W at 2.60 Å and 3 Mo at 2.61 Å [icosahedron]"}, "lowest_mixture_of_other_formulas": [{"formula": "WMo3Be8", "space_group": "P3m1", "share_of_atoms": 0.5, "formation_energy_eV_per_atom": -0.33, "structure_is_by_analogy": true}, {"formula": "W3MoBe8", "space_group": "P3m1", "share_of_atoms": 0.5, "formation_energy_eV_per_atom": -0.321, "structure_is_by_analogy": true}], "energy_above_that_mixture_meV_per_atom": 0}, "structure": {"cell": {"a": 4.439, "c": 7.298}, "sites": [["W", "2d", "1/3", "2/3", 0.0634], ["Mo", "2d", "1/3", "2/3", 0.4374], ["Be", "1a", 0, 0, 0], ["Be", "1b", 0, 0, 0.5], ["Be", "6i", 0.17, 0.83, 0.7512]], "relaxed_in": "r²SCAN", "before_relaxation": {"source": "a guess, made by putting other elements into another crystal's structure, and relaxing or resizing it with learned potentials", "space_group": "P-3m1", "cell": {"a": 4.436, "c": 7.282}, "sites": [["W", "2d", "1/3", "2/3", 0.0636], ["Mo", "2d", "1/3", "2/3", 0.4357], ["Be", "1a", 0, 0, 0], ["Be", "1b", 0, 0, 0.5], ["Be", "6i", 0.1699, 0.8301, 0.7502]]}}, "notes_on_the_results": {"notes": ["The relaxed crystal is itself among the listed phases, one built by analogy with a form of CrBe₄Al.", "No lower state came from starting with parallel or opposed spins."]}, "run_times": {"relaxation_and_ground_state": ["The learned potential PET-MAD, first guess at the structure, which DFT may not use (12 atoms): 9 s on 4 vCPUs (AMD EPYC).", "r²SCAN single point, 7 runs (12 atoms): from 9 s (100 k-points, spin-polarised) to 21 s (288 k-points, spin-polarised, light settings) on 4 vCPUs (Intel Xeon), summing to 1.7 min.", "r²SCAN single point, 4 runs (24 atoms, 144 k-points, spin-polarised, light settings): 4 to 18 s each on 16 vCPUs, summing to 38 s.", "r²SCAN relaxation (12 atoms, 375 k-points, 6 steps): 7 s on 16 vCPUs (Intel Xeon).", "r²SCAN single point with band energies (12 atoms, 450 k-points, bands at 237 k-points): 9 s on 16 vCPUs (Intel Xeon).", "r²SCAN single point with density of states (12 atoms, 196 k-points, 1,568-point k-mesh for the density of states): 8 s on 16 vCPUs (Intel Xeon).", "r²SCAN+SOC single point with density of states (12 atoms, 196 k-points, 1,568-point k-mesh for the density of states): 18 s on 16 vCPUs (Intel Xeon).", "Together these used 29 vCPU-minutes."]}}